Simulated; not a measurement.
{"formula": "CuAgAu2", "space_group": "P4/mmm", "property": "relaxed structure and formation energy", "method": {"name": "r²SCAN", "program": "dft", "known_error": "On alloys and other crystals with few anions or none in our tests, it missed measured formation enthalpies by 0.05 eV per atom and volumes by 1.5% on average. Its competing phases and elements may have used any of our builds. Put on one zero, their energies agreed within 0.13 meV per atom in nine of ten, but about one magnetic run in fifty ended in another state."}, "notes": ["The values with spin–orbit coupling rest on a further run, with no atom moved. All the others leave it out.", "The hull is built from a list of measured and predicted phases of these elements, in the same method. Most of those were relaxed by a learned potential and then loosely by DFT, which in a few left the potential's cell as it was.", "In our tests the cohesive energies of 22 transition metals missed by 0.4 eV per atom on average, and a compound carries its elements' errors in proportion.", "The states at the Fermi level are averaged over about 0.1 eV.", "The formation energy is relative to fcc Cu, fcc Ag and fcc Au.", "Our list of phases has no other structure of this formula, so none was compared."], "structure": {"cell": {"a": 2.892, "c": 7.627}, "sites": [["Cu", "1a", 0, 0, 0], ["Ag", "1b", 0, 0, 0.5], ["Au", "2h", 0.5, 0.5, 0.2261]], "relaxed_in": "r²SCAN", "before_relaxation": {"source": "a calculated one from the Alexandria database", "space_group": "Pmmm", "cell": {"a": 2.887, "b": 3.827, "c": 6.03}, "sites": [["Cu", "1a", 0, 0, 0], ["Ag", "1c", 0, 0, 0.5], ["Au", "2t", 0.5, 0.5, 0.2333]]}}, "values": {"formation_energy_eV_per_atom": -0.07, "energy_above_hull_meV_per_atom": 0, "cohesive_energy_eV_per_atom": 3.47, "band_gap_eV": 0.0, "states_at_fermi_level_per_eV_per_atom": 0.27, "unenhanced_sommerfeld_coefficient_mJ_per_K2_per_mol_of_atoms": 0.63, "density_g_per_cm3": 14.72, "volume_Å3_per_atom": 15.95, "magnetic_order": "none", "formation_energy_with_spin_orbit_eV_per_atom": -0.075, "band_gap_with_spin_orbit_eV": 0.0, "states_at_fermi_level_with_spin_orbit_per_eV_per_atom": 0.28, "dimensions_of_bonding": 3, "is_polar": false, "nearest_neighbours_Å": {"Cu–Au": 2.68, "Ag–Ag": 2.89}, "neighbours": {"Cu": "8 Au at 2.68 Å and 4 Cu at 2.89 Å [cuboctahedron]", "Ag": "4 Ag at 2.89 Å and 8 Au at 2.92 Å [cuboctahedron]", "Au": "4 Cu at 2.68 Å, 4 Au at 2.89 Å and 4 Ag at 2.92 Å [cuboctahedron]"}, "shortest_distances_of_other_pairs_Å": {"Cu–Ag": 3.81}, "lowest_mixture_of_other_formulas": [{"formula": "Cu4AgAu5", "space_group": "P4/mmm", "share_of_atoms": 0.625, "formation_energy_eV_per_atom": -0.061, "structure_is_from": "Alexandria"}, {"formula": "AgAu", "space_group": "P4/mmm", "share_of_atoms": 0.375, "formation_energy_eV_per_atom": -0.079, "structure_is_by_analogy": true}], "energy_above_that_mixture_meV_per_atom": -2}, "notes_on_the_results": {"notes": ["DFT reaches this structure both by itself and after a learned potential has taken the relaxation's first steps. No distortion of lower symmetry was looked for, except any that an order of spins or orbitals brings, so the crystal may be unstable against one.", "The crystal's relaxation began in space group Pmmm with 4 atoms in the primitive cell, and ended within 0.03 Å of the higher symmetry of space group P4/mmm.", "The relaxed crystal is itself among the listed phases, one from Alexandria.", "No lower state came from starting with parallel spins."]}, "run_times": {"relaxation_and_ground_state": ["The learned potential PET-MAD, first guess at the structure, which DFT may not use (4 atoms): 14 s on 4 vCPUs (AMD EPYC).", "r²SCAN single point, 5 runs (4 atoms): from 8 s (120 k-points, spin-polarised) to 13 s (486 k-points, spin-polarised, light settings) on 4 vCPUs (AMD EPYC), summing to 49 s.", "r²SCAN relaxation, 4 runs (4 atoms): from 11 s (210 k-points, 5 steps) to 30 s (600 k-points, 13 steps) on 4 vCPUs (AMD EPYC), summing to 89 s.", "r²SCAN relaxation (4 atoms, 3,072 k-points, 7 steps): 26 s on 16 vCPUs (AMD EPYC).", "r²SCAN single point with band energies (4 atoms, 726 k-points, bands at 288 k-points): 11 s on 4 vCPUs (AMD EPYC).", "r²SCAN single point with density of states (4 atoms, 2,250 k-points): 15 s on 4 vCPUs (AMD EPYC).", "r²SCAN+SOC single point with density of states (4 atoms, 2,250 k-points): 25 s on 16 vCPUs (AMD EPYC).", "Together these used 25 vCPU-minutes."]}}